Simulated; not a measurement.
{"formula": "C18H10Cl2CuN4", "space_group": "P-1", "property": "magnetic ground state among collinear orders", "method": {"name": "r²SCAN+rVV10", "program": "dft", "known_error": "On insulators without a U in our tests, it told rightly whether a magnet has a net moment or is an antiferromagnet in 124 of 135, missed measured ordered moments by 0.4 μB on average, and gave an order to 9 of 22 that really have none. Its competing phases and elements may have used any of our builds. Put on one zero, their energies agreed within 0.13 meV per atom in nine of ten, but about one magnetic run in fifty ended in another state."}, "notes": ["The moments are spins alone, and a site's is that within a sphere whose radius is about 0.4 of its atom's shortest bond.", "A label such as N1 counts that element's sites, in the structure's order.", "r²SCAN binds monovalent Cu in halides too weakly against divalent Cu and the metal, by 0.3 to 0.5 eV for each Cu atom in our tests against measurement. So it makes the real CuCl, CuBr and CuI unstable, and halides with less Cu too stable.", "Without a U, the gap in r²SCAN+rVV10 of a compound with moments on an open d shell can be several times too narrow."], "caution": "Some of these results are doubtful; see the notes after them.", "structure": {"cell": {"a": 7.025, "b": 7.803, "c": 14.499, "alpha": 99.94, "beta": 100.62, "gamma": 98.34}, "sites": [["Cu", "2i", 0.2397, 0.4488, 0.4833], ["C", "2i", 0.01, 0.6043, 0.7005], ["C", "2i", 0.063, 0.399, 0.8439], ["C", "2i", 0.0647, 0.6789, 0.2489], ["C", "2i", 0.0763, 0.8541, 0.6388], ["C", "2i", 0.0915, 0.5756, 0.3182], ["C", "2i", 0.1344, 0.6832, 0.7894], ["C", "2i", 0.1574, 0.5812, 0.8644], ["C", "2i", 0.1663, 0.8539, 0.2724], ["C", "2i", 0.2058, 0.9415, 0.7247], ["C", "2i", 0.2028, 0.3746, 0.9948], ["C", "2i", 0.233, 0.8574, 0.8011], ["C", "2i", 0.2352, 0.2728, 0.066], ["C", "2i", 0.2833, 0.9174, 0.3626], ["C", "2i", 0.2921, 0.5586, 0.0163], ["C", "2i", 0.3014, 0.805, 0.4277], ["C", "2i", 0.3491, 0.3505, 0.1548], ["C", "2i", 0.4089, 0.6341, 0.1089], ["C", "2i", 0.4365, 0.5323, 0.1766], ["N", "2i", 0.0215, 0.3096, 0.3724], ["N", "2i", 0.0873, 0.2986, 0.9085], ["N", "2i", 0.2099, 0.6376, 0.4057], ["N", "2i", 0.2672, 0.6589, 0.9499], ["H", "2i", 0.0487, 0.9177, 0.5782], ["H", "2i", 0.1496, 0.9358, 0.2193], ["H", "2i", 0.1665, 0.134, 0.0481], ["H", "2i", 0.2801, 0.0752, 0.7289], ["H", "2i", 0.3291, 0.9211, 0.8696], ["H", "2i", 0.3603, 0.0533, 0.3839], ["H", "2i", 0.3748, 0.2746, 0.2103], ["H", "2i", 0.3918, 0.8494, 0.4991], ["H", "2i", 0.4735, 0.7735, 0.1235], ["H", "2i", 0.4757, 0.4111, 0.7517], ["Cl", "2i", 0.2288, 0.2333, 0.5671], ["Cl", "2i", 0.4659, 0.6336, 0.606]], "relaxed_in": "r²SCAN+rVV10", "starting_structure": "a measured one from the Crystallography Open Database"}, "values": {"magnetic_order": "antiferromagnetic", "kind_of_order_is_decided_in_this_method": true, "net_moment_μB_per_formula_unit": 0.0, "site_moments_μB": {"Cu": [0.61, -0.61], "N1": [0.05, -0.05], "N3": [0.05, -0.05], "Cl1": [0.09, -0.09], "Cl2": [0.09, -0.09]}, "list_of_orders": [{"order": "spins opposed in none of the Cu–Cu pairs at 3.55 Å, none at 3.67 Å, all at 7.45 Å and none at 13.99 Å", "energy_meV_per_magnetic_atom": -1.2}, {"order": "spins opposed in none of the Cu–Cu pairs at 3.55 Å, none at 3.67 Å, all at 7.45 Å and all at 13.99 Å", "energy_meV_per_magnetic_atom": -1.2}, {"order": "the ground state's order (spins opposed in all of the Cu–Cu pairs at 3.55 Å, all at 3.67 Å, all at 7.45 Å and all at 13.99 Å)", "energy_meV_per_magnetic_atom": -1.1}, {"order": "spins opposed in all of the Cu–Cu pairs at 3.55 Å, all at 3.67 Å, all at 7.45 Å and none at 13.99 Å", "energy_meV_per_magnetic_atom": -1.1}, {"order": "parallel spins", "energy_meV_per_magnetic_atom": 0}]}, "ground_state": {"method": "r²SCAN+rVV10", "program": "dft", "energy_above_hull_meV_per_atom": 233}, "notes_on_the_results": {"notes": ["By their coarse meshes of k-points, the list's energies can be several meV off.", "Some of its opposed spins lie within one molecule or ion, so they may only be paired there, with no long-range order.", "Spins are opposed in all of the Cu–Cu pairs at 3.55 Å and in all at 3.67 Å. The spins form alternating (1 0 −1) layers, 3.3 to 3.4 Å apart.", "This is the lowest state found from 17 collinear starts. The list's distances and energies, per Cu, are from rougher runs with fewer k-points, on the structure relaxed from parallel spins. With the full k-points, and relaxed only where that promised a gain, this state lies 1.1 meV per Cu below parallel spins. Relaxing this order promised next to no gain, so its structure is the one to which the parallel start relaxed. The order that is lowest in the list has no final run to set against this one, so the pattern of the opposed spins is in doubt. The list leaves out further states, from −0.9 up."]}}